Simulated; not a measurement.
{"formula": "CaLa4Te5", "space_group": "I4/m", "property": "optical response and colour of a metal", "method": {"name": "r²SCAN+rVV10", "program": "dft", "known_error": "In our tests on 21 metals, its reflectance near 633 nm missed the measured one by 4 percentage points in the median, but by 19 to 28 in copper, TiN and AuAl₂, and in an earlier test by 38 in VN."}, "notes": ["The spectrum is that of independent particles, without local fields or spin–orbit coupling. The free electrons' damping isn't calculated, but taken as 0.1 eV. The transitions between bands are smeared by 0.1 eV, and their lifetimes, which would smooth peaks and dips, are left out.", "A reflectance is a flat surface's at normal incidence, and the colour is that of its mirror reflection in daylight. They and ε are means over polarisations. The film is free-standing and has that mean ε, and the sunlight is AM1.5G. The sphere is far smaller than the wavelength, and a value for a range is a mean over photon energy. The dip is the lowest clear local minimum from 390 to 750 nm, and its place is only rough.", "r²SCAN+rVV10 misplaces the f levels of La, so the transitions from or to them are unreliable.", "The lowest plasmon is taken as the first energy at which ε₁ rises through zero with an ε₂ under 2, or under 5 if that zero is sharp. The strongest peak of energy loss can lie far higher. Over 8 eV ε₁ often grazes zero, so the plasmon can be many eV wide, and another zero could have counted. Its energy hasn't been tested against measurement."], "caution": "The crystal's structure or ground state is in some doubt; see the notes after the results.", "values": {"unscreened_plasma_energy_of_free_electrons_eV": 3.87, "least_unscreened_plasma_energy_over_polarisations_eV": 3.6, "polarisation_of_plasmon_and_onset": "along c", "lowest_plasmon_eV": 10.19, "interband_onset_eV": null, "reflectance_percent": {"450 nm": 15, "550 nm": 13, "633 nm": 22, "650 nm": 23}, "permittivity_at_633_nm": {"ε1": 0.84, "ε2": 3.5}, "dip_in_reflectance": {"wavelength_nm": 510, "reflectance_percent": 11}, "interband_ε2": {"0.5 eV": 22, "0.75 eV": 6.1, "1 eV": 3.1, "1.25 eV": 2.5, "1.5 eV": 2.4, "2 eV": 3.2, "3 eV": 2.0, "5 eV": 9.7}, "colour_CIELAB": {"L*": 45, "a*": 15, "b*": -1, "C*": 15}, "sunlight_absorbed_by_an_opaque_piece_percent": 57, "daylight_through_a_10_nm_film_percent": 76, "width_of_hyperbolic_range_eV": 0.0, "absorption_of_a_small_sphere_in_water_um2_per_um3": {"400 to 700 nm": 14, "700 to 1350 nm": 25}, "mean_interband_ε2_from_800_to_2500_nm": 5.1}, "structure": {"cell": {"a": 10.176, "c": 6.44}, "sites": [["Ca", "2a", 0, 0, 0], ["La", "8h", 0.1962, 0.4023, 0], ["Te", "2b", 0, 0, 0.5], ["Te", "8h", 0.0993, 0.7085, 0]], "relaxed_in": "r²SCAN+rVV10", "starting_structure": "a calculated one from the Alexandria database"}, "ground_state": {"method": "r²SCAN+rVV10", "program": "dft", "energy_above_hull_meV_per_atom": 20, "magnetic_order": "none"}, "notes_on_the_results": {"notes": ["The free electrons' plasma energy is 3.87 eV (3.6 across c and 4.3 along c). The plasmon is given for light polarised along c, where the crystal conducts best. That polarisation's ε₁ first rises through zero at 1.64 eV, but with an ε₂ of 2.8 that is too damped to count as a plasmon. With such a loss a zero counts only if its width is under a fifth of its energy, and this one's width is 0.43 eV. The lowest zero that is sharp, or has little loss, is the plasmon at 10.19 eV.", "Up to 8 eV, the mean ε₂ of the transitions between bands has local peaks of 3.6 at 1.9 eV and 9.9 at 4.9 eV. For light polarised along c, the ε₂ of the transitions between bands is already over 1 at 0.3 eV, the lowest energy that is looked at, so no onset is given. A clear window, in which it stays under 1 just above the plasmon, is looked for only where the plasmon lies under 5 eV.", "At 633 nm, depending on the polarisation, it reflects 20% across c and 24% along c, a contrast of 4 points.", "Between 0.5 and 5 eV, a small sphere of it in water absorbs with its most prominent peak at 1.42 eV, where its cross-section for each volume is 51 μm² per μm³ and ε is −3.0 + 2.5i for the polarisation that absorbs most. The sphere's plasmon needs ε₁ near −3.5 and a small ε₂.", "The remaining notes are on the crystal's structure and ground state.", "Another structure of this formula, one from Alexandria in space group I4/mmm, lies 6 meV per atom below the crystal."]}, "run_times": {"this_property": ["r²SCAN+rVV10 single point with independent-particle optics (10 atoms, 180 k-points, 90-point k-mesh for the optics, 212 bands, k·p interpolation between the k-points): 3.4 min on 4 vCPUs (Intel Xeon)."]}}